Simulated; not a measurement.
{"formula": "RaGdAgTe3", "space_group": "Cmcm", "property": "refractive index and optical absorption", "method": {"name": "r²SCAN+rVV10 by independent particles, moved to HSE06's gap, without excitons, local fields, phonons or spin–orbit coupling", "program": "dft", "known_error": "We have no test on magnets, and in our tests on 54 other crystals with direct gaps over 1.2 eV, it missed the refractive index measured below the gap by 3% on average."}, "notes": ["In a magnet one shift for all transitions is crude, and those within an ion's own shell, which colour many such crystals, are missing. If p, d or f levels of Te form a band edge, spin–orbit coupling mixes them, which can brighten a weak or forbidden transition, though not one that parity forbids, and can shrink the spread between polarisations. r²SCAN+rVV10 misplaces the f levels of Gd, so the transitions from or to them are unreliable.", "The onsets share the error of HSE06's gap. In our tests on 80 compounds of Cu or Ag, HSE06 missed the measured gap by 0.35 eV on average, and was usually too narrow.", "Coordinates of k are in the reciprocal axes of the conventional cell.", "The remaining notes are on the crystal's structure and ground state.", "Nearly all the compounds of Ra from which the hull is built are copies of like elements' compounds, so a missing competing phase is likelier than usual.", "Without spin–orbit coupling, a narrow gap in r²SCAN+rVV10 of a compound of Sb, Te, Hg or Tl can be too wide as well as too narrow.", "With spin–orbit coupling a gap in r²SCAN+rVV10 is usually too narrow, so it needn't be nearer the real one than the gap without.", "r²SCAN+rVV10 can choose the wrong magnetic order, or give one to a crystal that really has none."], "caution": "Some of these results are doubtful; see the notes after them.", "structure": {"cell": {"a": 4.563, "b": 15.243, "c": 11.529}, "sites": [["Ag", "4c", 0, 0.467, 0.25], ["Ra", "4c", 0, 0.7528, 0.25], ["Gd", "4a", 0, 0, 0], ["Te", "4c", 0, 0.0749, 0.25], ["Te", "8f", 0, 0.3629, 0.0504]], "relaxed_in": "r²SCAN+rVV10", "starting_structure": "a guess, made by putting other elements into another crystal's structure, with its cell estimated from like compounds, by learned potentials and a fit to DFT's volumes"}, "values": {"refractive_index_at_long_wavelengths": 2.79, "electronic_permittivity": 7.8, "refractive_index_at_589_nm": 3.17, "refractive_index_at_589_nm_by_polarisation": {"along a": 3.08, "along b": 3.15, "along c": 3.27}, "birefringence_at_long_wavelengths": 0.085, "birefringence_at_589_nm": 0.189, "abbe_number": null, "onset_of_direct_absorption_at_1_per_μm_eV": 1.77, "onset_above_band_gap_eV": 0.37, "onset_of_direct_absorption_at_10_per_μm_eV": 2.7, "direct_absorption_at_589_nm_per_μm": 2.1, "efficiency_of_an_ideal_solar_cell_0.5_μm_thick_by_direct_absorption_percent": 18.9}, "ground_state": {"method": "r²SCAN+rVV10", "program": "dft", "energy_above_hull_meV_per_atom": 0, "magnetic_order": "antiferromagnetic", "kind_of_order_is_decided_in_this_method": false}, "notes_on_the_results": {"notes": ["Every transition is moved up by 0.32 eV, which makes the least direct gap 1.72 eV, as in HSE06. The band gap in HSE06 is 1.40 eV, and without phonons nothing is absorbed between the two.", "The transition across r²SCAN+rVV10's least direct gap, at the zone-boundary point k = (0, 1, 0), is weak: its Kane energy 2|p|²/m is 0.02 eV, as a mean over polarisations (0.00 along a, 0.02 along b and 0.04 along c). The first transition at that point whose mean Kane energy is 1 eV or more lies 1.29 eV higher.", "Some polarisation reaches 1 per μm at 1.74 eV, and at 2.16 eV all of them do, a spread of 0.42 eV. By axis, it is first reached at 1.74 eV along a, 2.00 eV along b and 2.16 eV along c.", "Up to 9 eV, the mean ε₂, smoothed by 0.1 eV, has a peak of 11 at 4.0 eV.", "Light of 589 nm lies above the direct gap, so the index there is the real part of a complex one, which we haven't tested and which can change fast with the wavelength. The mean index rises by 0.3275 from 656 to 486 nm, for an Abbe number of 6.6, which doesn't count, since the crystal absorbs at or near those wavelengths.", "Sunlight (AM1.5G) offers 32.8 mA/cm² above the band gap of 1.40 eV, of which a film 500 nm thick on a mirror, with no reflection at its front, absorbs 18.8 by direct transitions. With only the radiative loss of a perfect absorber with that gap, a film's efficiency would be 18.9%. With so indirect a gap a real film also absorbs with a phonon's help, as silicon does, and could be far more efficient.", "Spin–orbit coupling, which is left out, narrows the band gap by an estimated 0.24 eV, and may move the onsets by as much. The absorption at 589 nm could then be much stronger.", "The remaining notes are on the crystal's structure and ground state.", "The magnetic order is undecided, since the lowest states are too close to rank with confidence.", "The gap depends on the order: in r²SCAN+rVV10 and on the same k-points, another state, with a net moment of 7.0 μB per formula unit, has a gap that is 0.20 eV narrower."]}, "run_times": {"this_property": ["HSE06 single point with band energies (12 atoms, 12 k-points, bands at 4 k-points, spin-polarised): 42 s on 32 vCPUs (Intel Xeon).", "PBEsol+U single point (12 atoms, 10 k-points, spin-polarised): 33 s on 4 vCPUs (Intel Xeon).", "HSE06 single point (12 atoms, 12 k-points, spin-polarised): 55 s on 16 vCPUs (Intel Xeon).", "r²SCAN+rVV10 single point with independent-particle optics, 2 runs (12 atoms, 120 k-points, spin-polarised): 98 s (1 k-point for the optics, 55 empty bands) and 39 min (103 empty bands, k·p interpolation between the k-points) on 16 vCPUs (Intel Xeon).", "Together these used 12 vCPU-hours."]}}